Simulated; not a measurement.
{"conductor": "NiSi (MnP type)", "space_group": "Pnma", "boundary": "(011) twin boundary", "disorientation_deg": 62, "guest": "Cu in place of Ni", "series": ["The resistance that guests add to the (011) twin boundary of NiSi (MnP type)", "The resistance that Cu adds to conductors' grain boundaries"], "method": "Landauer transmission at zero bias between two semi-infinite perfect crystals, from plane-wave PAW DFT in our DFT code, in r²SCAN, PBEsol and LAK (the meta-GGA of Lebeda, Aschebrock and Kümmel), all on one structure. The junction's potential comes from a slab of 140 atoms, with about 15 Å or more of each crystal, k-points that span 38 Å or more, a Gaussian smearing of 0.1 eV and no search for lower electronic states. Each crystal's potential comes from a bulk run of its own. The plane waves fade out smoothly around 480 eV in r²SCAN, 360 eV in PBEsol and 570 eV in LAK. The conductance per area, G, is averaged over the electrons' energies at 300 K, with the atoms at rest, and is summed over 1,132 inequivalent k-points in r²SCAN, which the program refined. With G₁ and G₂ the perfect crystals' ballistic conductances, the specific resistance is 1/G − (1/G₁ + 1/G₂)/2, a formula that takes the arriving electrons' directions to be randomised. 1 fΩ m² is 10⁻¹⁵ Ω m². Those sizes and methods are of the cell with 3.01 guests per nm². The clean boundary has the same cutoffs, in its own repeat.", "structure_found_by": "The clean boundary is flat, ordered and at 0 K. 854 trials on interatomic potentials, ranked by the learned potential PET-MAD, proposed its forms, at the crystal's own composition. r²SCAN relaxed the best in a periodic bicrystal, whose boundaries are about 14 Å apart, and this is the lowest that ended soundly, or the simplest that ties with it. It was then set between two perfect crystals at r²SCAN's lattice, which were held at the offset of that bicrystal's grains, and r²SCAN relaxed the 20 Å between them again, in a slab with about 7 Å or more of each. At 1.51 guests per nm², a learned potential proposed the guest's sites, r²SCAN relaxed 4 of them, and the lowest sound one was taken. Each denser cell starts from that site in a smaller repeat, with no new search, so it needn't be the lowest form at its coverage, and whether it would form wasn't calculated. Every cell was relaxed as a bicrystal with guests at one of its two boundaries, whose grains could part and slide, and then between perfect crystals as the clean one was. The guests are an ordered array, and not a random one. The dilute guest had no moment over 0.1 μB, so no cell has spin.", "tests": "On 15 ordered grain boundaries in 11 conductors, 25 Å of each crystal in the slab changed the resistance by at most 0.5%. Relaxing a region about 10 Å thicker around each of those boundaries changed its resistance by at most 2%. As a second code, SIESTA with TBtrans repeated 200 of our smaller ordered boundaries in PBEsol, on the same structures and by the same formula. Of those, 95 had a guest, and 183 were drawn at random. It gave no result on 2 more. Our DFT code's whole resistance differed from SIESTA's by a median 1.3%, and by at most 20%. In seven null tests, in which the guest was the host's own atom in a shaken supercell, the resistance came within 1.5% of the clean boundary's, and our margin for a real change is twice that. Without the refined run, what the guests add in the main method moved by a median 0.2% of the clean boundary's resistance, and by at most 3%, in 51 cells of 19 cases. A null test at copper's coherent twin was then 3.6% off, so without that run the margin is 7% at a boundary that reflects under a tenth.", "lab_check": "We found no usable measurement of what a known amount of an impurity adds to a boundary's resistance. On elemental metals' clean boundaries this method missed its lab check, as in earlier studies, since real polycrystals resisted up to several times as much.", "the_dilute_site": {"about": "In r²SCAN, PBEsol and RPBE, on r²SCAN's structures, scaled to each method's lattice, at a fixed length and at 0 K. A negative energy favours the boundary over the guest's lowest such site in the bulk. In 20 tests, twice the area moved such an energy by about 0.04 eV on average (3 to 6% of the mean size), and by 0.2 eV at most. The lab check above isn't of these energies.", "sort": "in place of Ni", "distance_from_the_boundary's_plane_A": 0.0, "segregation_energy_eV": {"r²SCAN": -0.3, "PBEsol": -0.27, "RPBE": -0.27}}, "by_coverage": [{"guests_per_nm2": 1.51, "guests'_spacing_along_their_rows_and_between_those_A": [8.3, 8.0], "doubts": ["Some of these results are doubtful; see the notes after them."], "results": {"r²SCAN": {"specific_resistance_fOhm_m2": 1.73, "conductance_per_fOhm_m2": 0.2852, "perfect_crystal's_ballistic_conductance_per_fOhm_m2": 0.563, "percent_of_channels_reflected": 49.4, "program's_estimate_of_the_k_sum's_error_in_the_conductance_percent": 0.7}, "PBEsol": {"specific_resistance_fOhm_m2": 1.68, "conductance_per_fOhm_m2": 0.2909, "perfect_crystal's_ballistic_conductance_per_fOhm_m2": 0.57, "percent_of_channels_reflected": 49.0, "program's_estimate_of_the_k_sum's_error_in_the_conductance_percent": 0.7}, "LAK": {"specific_resistance_fOhm_m2": 1.76, "conductance_per_fOhm_m2": 0.2815, "perfect_crystal's_ballistic_conductance_per_fOhm_m2": 0.559, "percent_of_channels_reflected": 49.7, "program's_estimate_of_the_k_sum's_error_in_the_conductance_percent": 0.7}}, "clean_boundary's_specific_resistance_fOhm_m2": {"r²SCAN": 1.84, "PBEsol": 1.78, "LAK": 1.89}, "added_resistance_fOhm_m2": {"r²SCAN": -0.11, "PBEsol": -0.1, "LAK": -0.12}, "added_as_percent_of_the_clean": {"r²SCAN": -6, "PBEsol": -5, "LAK": -6}, "agreement": "All 3 methods with a value have it lower the resistance, by 5% to 6%.", "in_r²SCAN": {"guest's_neighbours_within_1.25_times_its_shortest_bonds_A": {"Si": [2.38, 2.38, 2.39, 2.39, 2.62, 2.62], "Ni": [2.58, 2.62, 2.62, 2.92, 2.92]}, "widening_over_the_clean_boundary_A": 0.04, "grains'_slide_from_the_start_A": 0.01, "largest_change_in_a_distance_under_3.5_A_from_the_start_A": 0.01, "guest's_Bader_charge_e": -0.12}, "notes_on_the_results": {"doubts": ["In r²SCAN and PBEsol and LAK this cell or the clean one lacks the second, refined self-consistent run, so their difference is less sure."]}}, {"guests_per_nm2": 3.01, "guests'_spacing_along_their_rows_and_between_those_A": [5.1, 6.5], "doubts": ["Some of these results are doubtful; see the notes after them."], "results": {"r²SCAN": {"specific_resistance_fOhm_m2": 1.74, "conductance_per_fOhm_m2": 0.2843, "perfect_crystal's_ballistic_conductance_per_fOhm_m2": 0.563, "percent_of_channels_reflected": 49.5, "program's_estimate_of_the_k_sum's_error_in_the_conductance_percent": 0.7}, "PBEsol": {"specific_resistance_fOhm_m2": 1.7, "conductance_per_fOhm_m2": 0.2891, "perfect_crystal's_ballistic_conductance_per_fOhm_m2": 0.57, "percent_of_channels_reflected": 49.3, "program's_estimate_of_the_k_sum's_error_in_the_conductance_percent": 0.7}, "LAK": {"specific_resistance_fOhm_m2": 1.77, "conductance_per_fOhm_m2": 0.2814, "perfect_crystal's_ballistic_conductance_per_fOhm_m2": 0.559, "percent_of_channels_reflected": 49.7, "program's_estimate_of_the_k_sum's_error_in_the_conductance_percent": 0.7}}, "clean_boundary's_specific_resistance_fOhm_m2": {"r²SCAN": 1.84, "PBEsol": 1.78, "LAK": 1.89}, "added_resistance_fOhm_m2": {"r²SCAN": -0.1, "PBEsol": -0.08, "LAK": -0.12}, "added_as_percent_of_the_clean": {"r²SCAN": -5, "PBEsol": -4, "LAK": -6}, "agreement": "All 3 methods with a value have it lower the resistance, by 4% to 6%.", "in_r²SCAN": {"guest's_neighbours_within_1.25_times_its_shortest_bonds_A": {"Si": [2.37, 2.37, 2.39, 2.39, 2.64, 2.64], "Ni": [2.57, 2.62, 2.62, 2.93, 2.93]}, "widening_over_the_clean_boundary_A": 0.08, "grains'_slide_from_the_start_A": 0.03, "largest_change_in_a_distance_under_3.5_A_from_the_start_A": 0.11, "guest's_Bader_charge_e": -0.11}, "notes_on_the_results": {"doubts": ["In r²SCAN and PBEsol and LAK this cell or the clean one lacks the second, refined self-consistent run, so their difference is less sure."]}}], "the_boundary": {"about": "In r²SCAN, for the clean boundary in the periodic bicrystal. A bond joins unlike atoms within 2.94 Å. An atom is disturbed if its neighbours lie, as a root mean square, over a tenth of the shortest bond from their places in either grain.", "lattice_constants_A": [5.111, 3.345, 5.569], "energy_J_m2": 0.279, "excess_volume_A3_per_A2": 0.04, "repeat's_area_A2": 33.2, "the_boundary's_plane_is": "a glide plane", "disturbed_atoms_per_nm2": 12.0, "net_bonds_missing_per_nm2": 0.0, "shortest_distances_A": {"bicrystal": {"Ni–Ni": 2.6, "Ni–Si": 2.22, "Si–Si": 2.59}, "bulk": {"Ni–Ni": 2.64, "Ni–Si": 2.26, "Si–Si": 2.65}}}, "structure_at_3.01_guests_per_nm2": {"guest's_place_among_the_atoms_between_counted_from_0": 26, "repeat_in_the_plane_A": [[5.111, 0.0, 0.0], [0.0, 6.4961, 0.0]], "lower_crystal": {"fills_the_heights_below_A": 4.318, "vectors_A": [[5.111, 0.0, 0.0], [0.0, 6.4961, 0.0], [0.0, 1.7221, 2.8673]], "atoms_A": [["Ni", -1.238, -0.57, 5.576], ["Ni", 1.239, 2.678, 5.576], ["Ni", 3.795, 2.095, 5.926], ["Ni", 1.318, -1.153, 5.926], ["Si", -0.363, 2.321, 3.84], ["Si", 0.365, 0.795, 6.707], ["Si", 2.92, -0.796, 7.663], ["Si", 2.192, 0.73, 4.795]]}, "atoms_between_A": [["Si", 2.924, 3.959, 4.796], ["Si", 2.192, 0.71, 4.796], ["Ni", 3.874, 5.908, 5.583], ["Ni", 1.242, 2.657, 5.58], ["Ni", 3.798, 2.071, 5.919], ["Ni", 1.317, 5.317, 5.913], ["Si", 0.371, 0.77, 6.707], ["Si", 4.743, 4.02, 6.705], ["Si", 2.201, 2.426, 7.658], ["Si", 2.916, 5.675, 7.662], ["Ni", 1.239, 4.369, 8.422], ["Ni", 3.876, 1.123, 8.436], ["Ni", 3.796, 3.798, 8.796], ["Ni", 1.321, 0.547, 8.799], ["Si", 4.763, 5.739, 9.572], ["Si", 0.371, 2.497, 9.578], ["Si", 2.179, 4.151, 10.521], ["Si", 2.898, 0.9, 10.527], ["Ni", 3.869, 2.843, 11.287], ["Ni", 1.243, 6.086, 11.351], ["Ni", 3.774, 5.498, 11.639], ["Ni", 1.329, 2.284, 11.691], ["Si", 4.755, 0.95, 12.365], ["Si", 0.292, 4.201, 12.442], ["Si", 3.006, 2.53, 13.407], ["Si", 2.207, 5.713, 13.441], ["Cu", 1.298, 1.184, 14.409], ["Ni", 3.853, 4.426, 14.407], ["Ni", 3.853, 0.585, 14.408], ["Ni", 1.298, 3.751, 14.408], ["Si", 0.389, 5.713, 15.375], ["Si", 4.701, 2.531, 15.408], ["Si", 2.304, 4.201, 16.373], ["Si", 2.952, 0.949, 16.45], ["Ni", 1.267, 2.284, 17.123], ["Ni", 3.932, 5.498, 17.176], ["Ni", 1.353, 6.086, 17.464], ["Ni", 3.838, 2.843, 17.529], ["Si", 4.809, 0.9, 18.288], ["Si", 0.416, 4.151, 18.294], ["Si", 2.225, 2.497, 19.237], ["Si", 2.944, 5.739, 19.243], ["Ni", 1.274, 0.547, 20.017], ["Ni", 3.911, 3.798, 20.019], ["Ni", 3.83, 1.124, 20.379], ["Ni", 1.357, 4.369, 20.393], ["Si", 4.79, 5.675, 21.154], ["Si", 0.394, 2.426, 21.157], ["Si", 2.225, 0.77, 22.108], ["Si", 2.963, 4.021, 22.11], ["Ni", 1.278, 5.317, 22.902], ["Ni", 3.909, 2.071, 22.896], ["Ni", 1.354, 2.657, 23.236], ["Ni", 3.833, 5.908, 23.232], ["Si", 4.782, 3.959, 24.019], ["Si", 0.404, 0.71, 24.019]], "upper_crystal": {"fills_the_heights_above_A": 24.498, "vectors_A": [[-5.111, 0.0, 0.0], [0.0, -6.4961, 0.0], [0.0, -1.7221, 2.8673]], "atoms_A": [["Ni", 6.389, 0.569, 20.022], ["Ni", 3.912, -2.679, 20.022], ["Ni", 1.356, -2.096, 20.372], ["Ni", 3.833, 1.152, 20.372], ["Si", 5.514, -2.322, 18.285], ["Si", 4.787, -0.796, 21.153], ["Si", 2.231, 0.795, 22.108], ["Si", 2.959, -0.731, 19.241]]}}, "run_times": ["r²SCAN relaxation between two leads, in our DFT code (96 atoms): 15 s on one H200.", "r²SCAN relaxation of a bicrystal and its third vector, in our DFT code, 4 runs (80 to 160 atoms): 22 to 220 s each on 32 vCPUs (AMD EPYC, AMD EPYC 9755).", "r²SCAN relaxation between two leads, in our DFT code, 2 runs (96 to 192 atoms): 230 to 297 s each on 32 vCPUs (AMD EPYC, AMD EPYC 9755).", "r²SCAN transmission in our DFT code, 3 runs (140 to 280 atoms): 1,315 to 9,782 s each on 32 vCPUs (AMD EPYC, AMD EPYC 9755, Intel Xeon).", "PBEsol transmission in our DFT code, 3 runs (140 to 280 atoms): 1,301 to 18,616 s each on 32 vCPUs (AMD EPYC 9755, Intel Xeon).", "LAK transmission in our DFT code, in which at least one calculation stopped for want of memory (280 atoms): 930 s on 32 vCPUs (Intel Xeon).", "LAK transmission in our DFT code, 2 runs (140 to 280 atoms): 76 to 408 s each on one H100.", "LAK transmission in our DFT code (140 atoms): 1,988 s on 32 vCPUs (Intel Xeon)."]}